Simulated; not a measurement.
{"title": "On bare amorphous Al₂O₃, Hacnac hands one acnac to one Al atom, while the rest of it bonds to an O atom", "sort": "barrier of a ligand's transfer to an oxide", "process": "A model of a step in thermal atomic layer etching. Materials and reagents are varied systematically, so this pair needn't be a known or workable etch.", "equation": "O* + Hacnac → O–H* + acnac*", "notation": "A star marks what is bound to the surface. Each gas is the one written molecule, though some would condense or form dimers, as those of Al and Ga do strongly. acnac is 4-iminopent-2-en-2-olate.", "surface": "bare amorphous Al₂O₃. The reacting atom is one of the top Al atoms, chosen for its low coordination. It starts with 3 O as neighbours. Only paths that hand the ligand to that atom were searched.", "series": [{"series": "On oxides, Hacnac hands one acnac to a metal atom, while the rest of it bonds to an O atom", "what_changes": "the surface", "here": "bare amorphous Al₂O₃"}, {"series": "On bare amorphous Al₂O₃, HL hands one L to one Al atom, while the rest of it bonds to an O atom", "what_changes": "the ligand L", "here": "acnac"}], "method": {"slab": "The slab was cut from a glass that the learned potential PET-MAD-S 1.6 quenched from the melt, and that r²SCAN+rVV10 relaxed to zero stress. Its lower part is held, and carries three split water molecules. That potential placed the water, and annealed the slab, and r²SCAN+rVV10 then chose among several forms. For this record DFT relaxed all but the 52 held atoms of the slab's 99 (Al₃₆H₆O₅₇), in a periodic cell of 10.36 by 10.70 Å at 90° (1.11 nm²) that is 27.5 Å high.", "dft": "Plane-wave PAW DFT, with a cutoff of 540 eV (around which the plane waves fade out), the Γ point alone, Gaussian smearing of 0.02 eV and a dipole correction. Each gas is one molecule in a box, at the same cutoff. Structures were converged on r²SCAN+rVV10's own forces, to 0.03 eV/Å unless a doubt says otherwise, by our optimiser, in which a learned potential only chooses the next point. Each energy is then a single point with a search for lower electronic states, magnetic ones included. The values in HSE06-D3(BJ), rev-vdW-DF2, RPBE and ωB97M-V are such single points on r²SCAN+rVV10's structures, and not those methods' own minima or saddles. RPBE has no dispersion term, so can put a state that dispersion binds, as it does a large adsorbed molecule, far too high.", "search": "Paths were searched with the potential PET-MAD (PET-MAD-S 1.6, learned from r²SCAN without spin), with D3(BJ) added. From 16 choices of reacting atoms it relaxed 224 poses with the bonds half made, tried to climb from 32 of them to saddles, and drove the bonds from 20 other starts, and found 38 paths, repeats included. The choices were of these sorts: H goes to a bridging O of the same Al atom; H goes to a bridging O that isn't bonded to that Al atom. 6 of the lowest paths were then tried in DFT. The record gives one that runs downhill from the gas if there is one, and otherwise the lowest, preferring those without side reactions. Each saddle has a negative curvature in DFT, and was followed down on both sides. A lower path, or another reaction altogether, may exist. Any barrier between the gas and the path's start wasn't searched for in DFT.", "zero_point_terms": "They are harmonic, from the vibrations of 11 atoms at and around the reacting bonds, with all the others held. None is given for a value whose free molecule isn't wholly among those atoms.", "warnings": "The optimiser's points go through the program's interface for dynamics, which can warn of a trajectory's energy whenever the search jumps to an unrelated structure. A real change of electronic state at a given structure shows against its single point, and is then listed as a doubt."}, "known_errors": ["This sort of step hasn't been checked against measurements on surfaces.", "A search with twice the effort and another seed led DFT to a highest saddle or a product over 0.1 eV lower in 8 of 28 repeated cases (by up to 1.19 eV), and to another sort of outcome in 3. On bare oxides alone, it found a lower one in 4 of 7. A finer k-mesh changed 14 cases' energies by 0.003 eV on average (0.4% of their mean size), and by at most 0.01.", "Molecules and crystals passed our check of the changes between like cases, against measured or tabulated enthalpies, which include the vibrations that these energies lack. r²SCAN+rVV10's mean errors, with their shares of the enthalpies' mean size, were 0.17 eV (5%) for 19 sublimations of halides, 0.10 eV (9%) for 13 gaseous dimers and adducts, 0.31 eV (33%) for 9 gas reactions that each exchange two to four F for Cl (half of it from InF₃ alone) and 0.33 eV (35%) for 4 reactions that form gaseous acetylacetonates. In the first two groups its values mostly lie above the enthalpies. On r²SCAN+rVV10's structures the four shares were 4, 8, 50 and 52% in HSE06-D3(BJ); 11, 10, 39 and 46% in rev-vdW-DF2; 43, 42, 41 and 53% in RPBE; 4, 5, 35 and 24% in ωB97M-V.", "Energies are electronic ones, extrapolated to no smearing, with no zero-point, thermal or entropy terms and no spin–orbit coupling. They hold for this slab and coverage, and the slab's size wasn't varied for this case."], "doubts": ["This is one patch of 1.1 nm² of one glass, whose sites differ from each other and from other patches'."], "reacting_bonds": {"site_and_mechanism": "H goes to a bridging O of the same Al atom", "bonds_to_form": ["O101–Al88", "H100–O71"], "bonds_to_break": ["H100–N107"], "bonds_free_to_break_or_stay": ["O71–Al88"]}, "outcome": "One saddle was found on the path.", "values": [{"quantity": "barrier", "definition": "The energy of the saddle less that of the path's start.", "eV": {"r²SCAN+rVV10": 0.21, "HSE06-D3(BJ)": 0.19, "rev-vdW-DF2": 0.2, "RPBE": -0.15, "ωB97M-V": 0.32}, "agreement": "The slab's 4 methods with dispersion span 0.13 eV, or 62% of r²SCAN+rVV10's value. RPBE, without dispersion, has the opposite sign to r²SCAN+rVV10.", "zero_point_term_to_add_eV": {"r²SCAN+rVV10": -0.14}}, {"quantity": "saddle's energy from the gas", "definition": "The energy of the saddle less that of the reactants apart. It's negative where the saddle lies below the gas's level.", "eV": {"r²SCAN+rVV10": -1.94, "HSE06-D3(BJ)": -1.97, "rev-vdW-DF2": -1.75, "RPBE": -0.95, "ωB97M-V": -1.86}, "agreement": "The slab's 4 methods with dispersion agree on the sign, and span 0.22 eV, or 11% of r²SCAN+rVV10's value. RPBE, without dispersion, has the same sign as r²SCAN+rVV10."}, {"quantity": "reverse barrier", "definition": "The energy of the saddle less that of the path's end.", "eV": {"r²SCAN+rVV10": 0.54, "HSE06-D3(BJ)": 0.53, "rev-vdW-DF2": 0.49, "RPBE": 0.37, "ωB97M-V": 0.64}, "agreement": "The slab's 4 methods with dispersion span 0.15 eV, or 28% of r²SCAN+rVV10's value.", "zero_point_term_to_add_eV": {"r²SCAN+rVV10": -0.12}}, {"quantity": "largest rise", "definition": "Each method's own largest rise from one state to a later one, between the reactants and the products, among the states that it calculated. In r²SCAN+rVV10 it's from the path's start to the saddle.", "eV": {"r²SCAN+rVV10": 0.21, "HSE06-D3(BJ)": 0.19, "rev-vdW-DF2": 0.2, "RPBE": 0.0, "ωB97M-V": 0.32}, "agreement": "The slab's 4 methods with dispersion span 0.13 eV, or 62% of r²SCAN+rVV10's value.", "zero_point_term_to_add_eV": {"r²SCAN+rVV10": -0.14}}, {"quantity": "adsorption energy", "definition": "The energy of the path's start less that of the reactants apart. It's negative where the gas binds, before it reacts. Only places near the reacting sites were searched.", "eV": {"r²SCAN+rVV10": -2.16, "HSE06-D3(BJ)": -2.16, "rev-vdW-DF2": -1.95, "RPBE": -0.8, "ωB97M-V": -2.18}, "agreement": "The slab's 4 methods with dispersion agree on the sign, and span 0.23 eV, or 11% of r²SCAN+rVV10's value. RPBE, without dispersion, has the same sign as r²SCAN+rVV10."}, {"quantity": "reaction energy", "definition": "The energy of the path's end less that of the reactants apart. It's negative where the step releases energy. The product is the minimum in which this path ends, and may not be the lowest.", "eV": {"r²SCAN+rVV10": -2.48, "HSE06-D3(BJ)": -2.5, "rev-vdW-DF2": -2.23, "RPBE": -1.32, "ωB97M-V": -2.5}, "agreement": "The slab's 4 methods with dispersion agree on the sign, and span 0.27 eV, or 11% of r²SCAN+rVV10's value. RPBE, without dispersion, has the same sign as r²SCAN+rVV10."}, {"quantity": "reaction energy once the surface has settled", "definition": "The same equation's energy, with the surface after in the lowest form that a separate search found for the ligand on that atom. It was relaxed by DFT, at a cutoff of 570 eV throughout, and no path to it was calculated. This record's doubts don't cover that form. The surface's own O may have changed sites or bonds in it.", "eV": {"r²SCAN+rVV10": -3.19, "rev-vdW-DF2": -3.01, "RPBE": -2.1, "HSE06-D3(BJ)": -3.13, "ωB97M-V": -3.23}, "agreement": "The slab's 4 methods with dispersion agree on the sign, and span 0.22 eV, or 7% of r²SCAN+rVV10's value. RPBE, without dispersion, has the same sign as r²SCAN+rVV10."}], "rate_constants": {"about": "log₁₀ of rates in s⁻¹ over one saddle at one site, by harmonic transition-state theory. Each takes its method's energies, and r²SCAN+rVV10's quantum vibrations of the atoms that the zero-point terms cover, with those under 50 cm⁻¹ raised to that. The spread is that of the methods with dispersion. It isn't the whole error, since tunnelling, other paths, anharmonic motion and the other atoms' entropy are left out. None is given where a barrier is too low for the theory, or from a molecule that the method binds by under 3kT. They haven't been checked against measurements, and aren't rates of growth or etching.", "tables": [{"of": "From the path's start over the saddle. The molecule can desorb instead, so this doesn't rank gases by how readily they react.", "rates": [{"celsius": 150, "log10_per_second": {"r²SCAN+rVV10": 12.0, "HSE06-D3(BJ)": null, "rev-vdW-DF2": null, "RPBE": null, "ωB97M-V": 10.7}}, {"celsius": 250, "log10_per_second": {"r²SCAN+rVV10": null, "HSE06-D3(BJ)": null, "rev-vdW-DF2": null, "RPBE": null, "ωB97M-V": 11.2}}, {"celsius": 350, "log10_per_second": {"r²SCAN+rVV10": null, "HSE06-D3(BJ)": null, "rev-vdW-DF2": null, "RPBE": null, "ωB97M-V": 11.5}}]}, {"of": "Backwards from the path's end over the saddle.", "rates": [{"celsius": 150, "log10_per_second": {"r²SCAN+rVV10": 8.0, "HSE06-D3(BJ)": 8.1, "rev-vdW-DF2": 8.6, "RPBE": 10.0, "ωB97M-V": 6.8}, "spread_in_decades": 1.8}, {"celsius": 250, "log10_per_second": {"r²SCAN+rVV10": 9.0, "HSE06-D3(BJ)": 9.1, "rev-vdW-DF2": 9.5, "RPBE": 10.6, "ωB97M-V": 8.0}, "spread_in_decades": 1.5}, {"celsius": 350, "log10_per_second": {"r²SCAN+rVV10": 9.7, "HSE06-D3(BJ)": 9.7, "rev-vdW-DF2": 10.1, "RPBE": 11.0, "ωB97M-V": 8.8}, "spread_in_decades": 1.3}]}]}, "states": {"about": "All of these are r²SCAN+rVV10's, unless a key names another method. An atom's number is its place in the cell, and a bonded neighbour is any atom within about 1.3 times the sum of the covalent radii, which at a saddle can be a mere contact. Energies count from the surface before the step, with any arriving gas far away. An imaginary wavenumber is from DFT's curvature along a direction that the optimiser's model gave, so its size is a lower limit. Stiff vibrations are the harmonic ones above 1300 cm⁻¹, of the atoms around the reacting bonds alone. A slab's gap and edges are those of the whole thin slab at its k-points, surface states and underside included, so they aren't the material's own. Where a molecule has no bound empty level, its LUMO is a state of its box. The dipole is the whole cell's, and is positive where its positive end is on top.", "in_order": [{"state": "the surface before the step", "is": "a minimum", "lengths_Å": {"O71–Al88": 1.67}, "bonded_neighbours_Å": {"O71": "Al88 1.67, Al89 1.77", "Al88": "O71 1.67, O82 1.67, O61 1.76"}, "bader_charges_e": {"O71": -1.68, "Al88": 2.54}, "gap_eV": {"r²SCAN+rVV10": 4.33, "HSE06-D3(BJ)": 5.39}, "band_edges_from_the_vacuum_eV": {"r²SCAN+rVV10": {"highest_filled": -7.2, "lowest_empty": -2.87}, "HSE06-D3(BJ)": {"highest_filled": -8.03, "lowest_empty": -2.64}}, "dipole_e_Å": -0.65}, {"state": "the arriving gas", "is": "a molecule of C₅H₉NO", "lengths_Å": {"H100–N107": 1.02}, "stiff_vibrations_per_cm": [1363, 1412, 1581, 1624, 3352, 3684], "bonded_neighbours_Å": {"H100": "N107 1.02", "O101": "C102 1.24", "N107": "H115 1.00, H100 1.02, C105 1.34"}, "bader_charges_e": {"H100": 0.51, "O101": -1.21, "N107": -1.27}, "homo_lumo_gap_eV": {"r²SCAN+rVV10": 3.9, "HSE06-D3(BJ)": 4.72}}, {"state": "the path's start", "is": "a minimum", "energy_eV": -2.16, "lengths_Å": {"O101–Al88": 1.81, "H100–O71": 2.33, "H100–N107": 1.02, "O71–Al88": 1.7}, "stiff_vibrations_per_cm": [1343, 1433, 1549, 1688, 3389, 3507], "bonded_neighbours_Å": {"O71": "Al88 1.70, Al89 1.76", "Al88": "O71 1.70, O82 1.75, O61 1.80, O101 1.81", "H100": "N107 1.02", "O101": "C102 1.29, Al88 1.81", "N107": "H100 1.02, H115 1.02, C105 1.32"}, "bader_charges_e": {"O71": -1.68, "Al88": 2.58, "H100": 0.47, "O101": -1.38, "N107": -1.27, "sum over the atoms from the gas": 0.0}, "gap_eV": {"r²SCAN+rVV10": 3.33, "HSE06-D3(BJ)": 4.41}, "dipole_e_Å": 0.14, "other_bonds_since_the_reactants": "Al58–O82 formed"}, {"state": "the saddle", "is": "a saddle", "energy_eV": -1.94, "lengths_Å": {"O101–Al88": 1.76, "H100–O71": 1.14, "H100–N107": 1.36, "O71–Al88": 1.75}, "angles_deg": {"O71–Al88–O101": 103, "N107–H100–O71": 168, "Al88–O71–H100": 98}, "imaginary_wavenumber_per_cm": 305, "stiff_vibrations_per_cm": [1428, 1463, 1576, 1720, 3493], "bonded_neighbours_Å": {"O71": "H100 1.14, Al88 1.75, Al89 1.81", "Al88": "O82 1.72, O71 1.75, O101 1.76, O61 1.79", "H100": "O71 1.14, N107 1.36", "O101": "C102 1.30, Al88 1.76", "N107": "H115 1.02, H100 1.36, C105 1.30"}, "bader_charges_e": {"O71": -1.59, "Al88": 2.59, "H100": 0.61, "O101": -1.4, "N107": -1.27, "sum over the atoms from the gas": -0.13}, "gap_eV": {"r²SCAN+rVV10": 3.65, "HSE06-D3(BJ)": 4.36}, "dipole_e_Å": -0.06}, {"state": "the path's end", "is": "a minimum", "energy_eV": -2.48, "lengths_Å": {"O101–Al88": 1.81, "H100–O71": 0.96, "H100–N107": 2.31, "O71–Al88": 1.85}, "stiff_vibrations_per_cm": [1401, 1458, 1572, 3456, 3836], "bonded_neighbours_Å": {"O71": "H100 0.96, Al88 1.85, Al89 1.87", "Al88": "O82 1.77, O101 1.81, O71 1.85, O61 1.89, N107 2.01", "H100": "O71 0.96", "O101": "C102 1.30, Al88 1.81", "N107": "H115 1.02, C105 1.31, Al88 2.01"}, "bader_charges_e": {"O71": -1.47, "Al88": 2.59, "H100": 0.59, "O101": -1.38, "N107": -1.4, "sum over the atoms from the gas": -0.26}, "gap_eV": {"r²SCAN+rVV10": 3.7, "HSE06-D3(BJ)": 4.54}, "dipole_e_Å": 0.24, "other_bonds_since_the_reactants": "Al58–O82 and Al88–N107 formed"}]}, "structures": {"about": "Positions in Å of the reacting groups and the atoms that hold them, with the vacuum along +z. The minima and saddles are r²SCAN+rVV10's. The slab is periodic in its plane, so two bonded atoms may be printed a cell apart.", "the path's start": "O61 11.06 5.53 14.86; O71 8.75 6.86 16.06; O82 11.29 8.19 14.93; Al88 10.42 6.94 15.79; Al89 7.71 5.76 15.15; H100 9.47 8.71 17.27; O101 11.18 6.97 17.43; C102 12.09 7.71 17.97; C103 13.23 6.97 18.60; C104 12.09 9.09 17.95; C105 11.11 9.95 17.41; C106 11.53 11.35 17.08; N107 9.86 9.64 17.16; H108 12.83 6.25 19.32; H109 13.74 6.39 17.83; H110 13.94 7.63 19.09; H111 12.98 9.58 18.31; H112 12.19 11.28 16.21; H113 10.69 12.00 16.87; H114 12.12 11.77 17.90; H115 9.28 10.32 16.65", "the saddle": "O61 11.06 5.53 14.88; O71 8.76 6.79 16.06; O82 11.32 8.19 15.05; Al88 10.50 6.91 15.86; Al89 7.68 5.70 15.09; H100 8.61 7.67 16.76; O101 11.09 6.89 17.52; C102 11.48 7.84 18.33; C103 12.79 7.57 18.99; C104 10.80 9.01 18.59; C105 9.54 9.50 18.13; C106 9.25 10.92 18.52; N107 8.64 8.84 17.44; H108 12.74 6.61 19.51; H109 13.57 7.47 18.23; H110 13.07 8.35 19.70; H111 11.32 9.69 19.25; H112 9.99 11.58 18.06; H113 8.26 11.24 18.20; H114 9.34 11.05 19.60; H115 7.84 9.42 17.23", "the path's end": "O61 11.00 5.62 14.89; O71 8.74 6.68 16.13; O82 11.29 8.18 14.78; Al88 10.53 7.11 15.96; Al89 7.64 5.63 15.04; H100 8.31 7.36 16.65; O101 11.67 6.54 17.24; C102 12.29 7.20 18.18; C103 13.40 6.45 18.83; C104 11.97 8.49 18.56; C105 10.92 9.25 17.97; C106 10.80 10.69 18.37; N107 10.12 8.74 17.06; H108 13.01 5.52 19.25; H109 14.13 6.16 18.06; H110 13.90 7.03 19.61; H111 12.56 8.95 19.33; H112 11.65 11.24 17.98; H113 9.89 11.13 17.98; H114 10.82 10.79 19.46; H115 9.51 9.46 16.67"}, "run_times": ["search for a molecule's low forms with the learned potential OrbMol-v2 (16 atoms): 68 s on 8 vCPUs (Intel Xeon).", "search for the step's paths with the learned potential PET-MAD and D3(BJ) (115 atoms): 5,280 s on 16 vCPUs (AMD EPYC).", "r²SCAN+rVV10 relaxation, with the learned potential PET-MAD choosing the steps, 13 runs (99 to 115 atoms): 48 to 128 s each on 16 vCPUs (AMD EPYC, AMD EPYC 9755, Intel Xeon).", "r²SCAN+rVV10 single point, with a search for lower electronic states, 16 runs (99 to 115 atoms): 35 to 119 s each on 16 vCPUs (AMD EPYC, AMD EPYC 9755, Intel Xeon, Intel Xeon 6975P-C).", "r²SCAN+rVV10 relaxation of a molecule in the DFT code, with the learned potential PET-MAD choosing the steps (16 atoms): 58 s on 8 vCPUs (AMD EPYC).", "r²SCAN+rVV10 single point of a molecule in the DFT code, with a search for lower electronic states, 2 runs (16 atoms): 53 to 67 s each on 8 vCPUs (AMD EPYC).", "r²SCAN+rVV10 search for saddles and their ends in the DFT code, with the learned potential PET-MAD choosing the steps (115 atoms): 2,279 s on 16 vCPUs (AMD EPYC).", "rev-vdW-DF2 single point of a molecule in the DFT code, with a search for lower electronic states, 2 runs (16 atoms): 33 to 46 s each on 8 vCPUs (AMD EPYC).", "RPBE single point of a molecule in the DFT code, with a search for lower electronic states, 2 runs (16 atoms): 18 to 22 s each on 8 vCPUs (AMD EPYC, Intel Xeon).", "HSE06-D3(BJ) single point of a molecule in the DFT code, with a search for lower electronic states (16 atoms): 154 s on 8 vCPUs (Intel Xeon).", "ωB97M-V single point of a molecule in the DFT code, with a search for lower electronic states (16 atoms): 369 s on 8 vCPUs (Intel Xeon).", "rev-vdW-DF2 single point, with a search for lower electronic states, 3 runs (99 to 115 atoms): 41 to 89 s each on 16 vCPUs (AMD EPYC, AMD EPYC 9755, Intel Xeon).", "RPBE single point, with a search for lower electronic states, 3 runs (99 to 115 atoms): 19 to 44 s each on 16 vCPUs (AMD EPYC, AMD EPYC 9755).", "HSE06-D3(BJ) single point, with a search for lower electronic states, 2 runs (99 atoms): 15 to 18 s each on one H200.", "ωB97M-V single point, with a search for lower electronic states, 2 runs (99 atoms): 17 to 24 s each on one H200.", "rev-vdW-DF2 single points on 3 structures in the DFT code, with a search for lower electronic states (115 atoms): 102 s on 16 vCPUs (AMD EPYC).", "RPBE single points on 3 structures in the DFT code, with a search for lower electronic states (115 atoms): 107 s on 16 vCPUs (AMD EPYC).", "HSE06-D3(BJ) single points on 3 structures in the DFT code, with a search for lower electronic states (115 atoms): 39 s on one H100.", "ωB97M-V single points on 3 structures in the DFT code, with a search for lower electronic states (115 atoms): 66 s on one H100.", "r²SCAN+rVV10 force constants by finite differences in the DFT code, 4 runs (99 to 115 atoms): 350 to 773 s each on 16 vCPUs (AMD EPYC, AMD EPYC 9755, Intel Xeon 6975P-C).", "r²SCAN+rVV10 force constants by finite differences in the DFT code (16 atoms): 285 s on 8 vCPUs (AMD EPYC).", "search for low forms with the learned potential PET-MAD and D3(BJ), 4 runs (101 to 115 atoms): 1,758 to 3,285 s each on 16 vCPUs (AMD EPYC, Intel Xeon).", "search for low forms with the learned potential PET-MAD and D3(BJ), 2 runs (99 atoms): 2,168 to 2,262 s each on 32 vCPUs (AMD EPYC).", "HSE06-D3(BJ) single point, with a search for lower electronic states (115 atoms): 14 s on one H100.", "ωB97M-V single point, with a search for lower electronic states (115 atoms): 24 s on one H100.", "r²SCAN+rVV10 relaxation of a molecule in the DFT code, with the learned potential OrbMol-v2 choosing the steps (16 atoms): 30 s on 16 vCPUs (AMD EPYC).", "HSE06-D3(BJ) single point of a molecule in the DFT code, with a search for lower electronic states (16 atoms): 19 s on one H200.", "ωB97M-V single point of a molecule in the DFT code, with a search for lower electronic states (16 atoms): 20 s on one H200."]}